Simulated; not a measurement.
{"formula": "VNi2Pt2", "space_group": "C2/c", "property": "electric field gradients and quadrupole couplings", "method": {"name": "r²SCAN", "program": "our DFT code", "known_error": "These runs use our DFT code's usual PAW data, as the ground state did."}, "notes": ["The gradients are for atoms at rest. Vzz is the tensor's principal value of largest size. A coupling is the size of eQVzz/h, for the isotope's tabulated quadrupole moment Q (Stone, IAEA, INDC(NDS)-0833, 2021).", "Spin–orbit coupling is left out, which can move the gradients at and beside Pt. In our tests it moved some heavy elements' by next to nothing, and Bi's in Bi₂Se₃ by over half.", "We haven't compared a gradient at Pt with measurement, so the known error doesn't cover it.", "The gradients are those of the magnetic state, whose order, uneven filling of the orbitals or slight distortion can give a site a gradient or an asymmetry that the structure's symmetry forbids. Where it makes a site's atoms differ, the largest is given. An NQR line leaves out the hyperfine field of that order, which would split it."], "caution": "Some of these results are doubtful; see the notes after them.", "structure": {"cell": {"a": 9.014, "b": 4.559, "c": 6.712, "beta": 111.12}, "sites": [["V", "4e", 0, 0.1835, 0.25], ["Ni", "8f", 0.0944, 0.3464, 0.9443], ["Pt", "8f", 0.1884, 0.1577, 0.6462]], "relaxed_in": "r²SCAN", "starting_structure": "a calculated one from the Alexandria database"}, "values": {"sites": {"V": {"Vzz_1e21_V_per_m2": -1.66, "asymmetry": 0.45, "isotope": "51V", "quadrupole_coupling_size_MHz": 2.09, "highest_NQR_line_MHz": 0.439}, "Ni": {"Vzz_1e21_V_per_m2": -2.82, "asymmetry": 0.31, "isotope": "61Ni", "quadrupole_coupling_size_MHz": 11.1, "highest_NQR_line_MHz": 5.62}, "Pt": {"Vzz_1e21_V_per_m2": -8.41, "asymmetry": 0.29, "Vzz_axis": "at 33° to its shortest bond (to Ni)"}}}, "ground_state": {"method": "r²SCAN", "program": "our DFT code", "energy_above_hull_meV_per_atom": 77, "magnetic_order": "ferrimagnetic", "kind_of_order_is_decided_in_this_method": false}, "notes_on_the_results": {"notes": ["By Löwdin's projections in our DFT code, Pt's d orbitals hold 8.96 electrons, and dxy + dx²−y² − (dxz + dyz)/2 − dz² is −0.05, with z along the axis of Vzz. These counts move charge from anions to cations, so they compare only between sites with like neighbours, and to about 0.03 electron. A positive imbalance makes Vzz more positive, but uneven p orbitals, which aren't counted, often outweigh it.", "The gradient at Pt is what is left of large parts that cancel.", "The gradient at Ni is less sure than the known error says. In our repeats of gradients over 0.3 × 10²¹ V/m² that passed our other checks, our DFT code's and VASP's sizes differed by over a quarter at 17 of 48 sites of Ni, against 4% of the sites of most other elements.", "At V and Ni, a coarser mesh of k-points may change the gradient by up to a quarter, or by 0.04 × 10²¹ V/m² where it is small.", "The remaining notes are on the crystal's structure and ground state.", "The magnetic order is undecided, since the lowest states are too close to rank with confidence. DFT often gives a metal weak moments that the real one lacks, so this one's may not be real.", "We don't give the band gap with spin–orbit coupling, which is in doubt."]}, "run_times": {"this_property": ["Our DFT code, r²SCAN single point with electric field gradients (10 atoms, 3,200 k-points, spin-polarised): 9.6 min on 16 vCPUs (Intel Xeon).", "Our DFT code, r²SCAN single point with electric field gradients on a coarser k-mesh as a check (10 atoms, 1,568 k-points, spin-polarised): 3.5 min on 16 vCPUs (Intel Xeon).", "Our DFT code, r²SCAN single point (10 atoms, 726 k-points, spin-polarised): 93 s on 32 vCPUs (Intel Xeon).", "Together these used 4.3 vCPU-hours."]}}